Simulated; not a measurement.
{"formula": "BaRh", "space_group": "Cmcm", "property": "electric field gradients and quadrupole couplings", "method": {"name": "r²SCAN", "program": "dft", "known_error": "In our tests on 74 crystals, 83 quadrupole couplings of various elements lay typically 10% from the measured ones, and within 25% four times in five, though small ones can be far off."}, "notes": ["The gradients are for atoms at rest. Vzz is the tensor's principal value of largest size. A coupling is the size of eQVzz/h, for the isotope's tabulated quadrupole moment Q (Stone, IAEA, INDC(NDS)-0833, 2021)."], "caution": "Some of these results are doubtful; see the notes after them.", "values": {"sites": {"Ba": {"Vzz_1e21_V_per_m2": 3.84, "asymmetry": 0.53, "Vzz_axis": "along c", "isotope": "137Ba", "quadrupole_coupling_size_MHz": 21.9, "highest_NQR_line_MHz": 11.5}, "Rh": {"Vzz_1e21_V_per_m2": 4.57, "asymmetry": 0.58}}}, "structure": {"cell": {"a": 4.876, "b": 10.713, "c": 4.66}, "sites": [["Ba", "4c", 0, 0.1461, 0.25], ["Rh", "4c", 0, 0.4655, 0.25]], "relaxed_in": "r²SCAN", "starting_structure": "a calculated one, made by putting other elements into a structure from the Materials Project or the Crystallography Open Database and relaxing it with the learned potential PET-OMat"}, "ground_state": {"method": "r²SCAN", "program": "dft", "energy_above_hull_meV_per_atom": 6, "magnetic_order": "none"}, "notes_on_the_results": {"notes": ["At Rh, a coarser mesh of k-points may change the gradient by up to a quarter, or by 0.04 × 10²¹ V/m² where it is small.", "The remaining notes are on the crystal's structure and ground state.", "The crystal lies 6 meV per atom above another structure of this formula, one from Alexandria in space group R-3m."]}, "run_times": {"this_property": ["r²SCAN single point with electric field gradients, 2 runs (4 atoms): 10 s (3,360 k-points) and 33 s (8,704 k-points) on 16 vCPUs."]}}